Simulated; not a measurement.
{"reaction": "[B(OH)₄]⁻ + C₄H₆O₆ ⇌ [B(C₄H₄O₆)(OH)₂]⁻ + 2 H₂O", "what": "Exchange of hydroxide, oxide or water for C₄H₆O₆, to give B(III) with 1 × L-tartrate, at a net charge of −1", "ligand": {"name": "L-tartrate", "as_a_neutral_molecule": "C₄H₆O₆", "SMILES_without_its_movable_protons,_and_with_its_donors_numbered": "[O-:2]C(=[O:3])[C@H]([O-:1])[C@@H]([O-:6])C([O-:4])=[O:5]"}, "about": "An equilibrium in water at 25 °C and infinite dilution, of the sort that decides what wet etches, cleans and polishes dissolve and keep in solution. A complex here has one central atom, and is given in its lowest form found, with whatever number of bound waters that has. Ions and ligands are crossed to fill series, so many of these species would really precipitate, polymerise or react further, or form too slowly to be seen, and none of that is considered.", "series": ["Exchange of hydroxide, oxide or water for C₄H₆O₆, to give M(III) with 1 × L-tartrate, at a net charge of −1", "Exchange of hydroxide, oxide or water for L, with a charge of 0, to give B(III) with 1 × L, at a net charge of −1", "Exchange of hydroxide, oxide or water for C₄H₆O₆, to give B(III) with n × L-tartrate, at a net charge of −1", "Exchange of hydroxide, oxide or water for C₄H₆O₆, to give B(III) with 1 × L-tartrate, at a net charge of q"], "method": {"solvent": "There are two models of the water, both inside a continuum. The fuller one gives each solute 12 explicit outer waters, beyond any that are bound to its centre. The other has no outer waters. The continuum has no hydrogen bonds, and hydrates small or highly charged ions too weakly, so without outer waters a reaction that neutralises charge is often too favourable by many powers of ten.", "structures": "The learned potential OrbMol-v2, with a cheap continuum and corrections from DFT, searched the number of bound waters, the donors, the protons' places, the shape and the conformation. The lowest forms were then relaxed in B3LYP-D4 by PySCF, in C-PCM water with SMD's radii, with def2-SVP on H to F, def2-TZVP on heavier atoms (less the main groups' f functions), and diffuse functions on N, chalcogens and halogens. They were ranked by their free energy in ωB97M-V, the main method, less 8 kJ/mol for each bound water, which is our estimate of its gain from outer waters. The lowest was given outer waters, as were any close second and any likely form with one or two more bound waters, which may last only among outer ones. The lowest of those was then taken, by that method and the potential's vibrations, or by DFT's own where those were in doubt. It's used in every method. The model with no outer waters uses the form from which that cluster was begun, which needn't be its own lowest. Except under its clusters, a species is described below as it is with no outer waters.", "outer_waters": "The learned potential searched about 250 arrangements of the outer waters on that form, and B3LYP-D4 relaxed the whole of the likeliest cluster in which the solute keeps its protons and ligands. Its vibrations are from one-sided differences of DFT's forces, less the potential's estimate of their anharmonic error. A solute X has the chemical potential of X(H₂O)₁₂, less that of (H₂O)₁₂ at a twelfth of the liquid's concentration. One minimum so stands for the liquid's many arrangements. Bound waters may come off as it relaxes, which leaves more than 12 outer ones, and those further ones are subtracted at water's own chemical potential. The solute's conformation isn't searched again among the waters, so it may keep an inner hydrogen bond that they would really open. A free ligand, or an ion with only water's ligands, usually has the mean of two or three independent searches. Any CCSD(T) value with outer waters is ωB97M-V's, plus what CCSD(T) changes in the reaction without them, in which each proton is for this counted as H₃O⁺ less H₂O. There is none if a species has another form among the waters.", "free_energies": "All methods share the terms for nuclear motion: a rigid rotor with B3LYP-D4's unscaled harmonic vibrations, from differences of its forces, with Grimme's free-rotor entropy for modes under about 100 cm⁻¹. Small imaginary wavenumbers, which waters' nearly free turns often give, count as real. The terms include the spin's multiplicity and the symmetry number, which for a complex and its clusters is that of its donors on the nearest ideal polyhedron, halved if it's chiral and its ligand isn't. A linear complex has the whole molecule's, if that is larger. Other forms, conformers and orbital degeneracy aren't counted. Solutes are at 1 mol/L, and water is the pure liquid.", "energies": "Final energies are single points by PySCF, in the def2-TZVPD basis with density fitting, in SMD's continuum of water at 25 °C, with SMD18's radii for Br and I and at least 2 Å for each metal. Elements past Kr have def2's scalar-relativistic core potentials, and there is no other relativity, no spin–orbit coupling and no counterpoise correction. The second continuum is C-PCM, with 1.2 times the van der Waals radii (1.32 Å for H, and at least 2.4 Å for metals) and no surface tensions. The values in a vacuum are on the same structures. There most ions with two or more negative charges don't bind their last electrons, which only the basis holds in. CCSD(T) is a composite estimate of its basis limit in a vacuum, with ωB97M-V's solvation energy added: Hartree–Fock in quadruple zeta, MP2's correlation extrapolated from triple and quadruple zeta (both by PySCF), and Psi4's DLPNO-CCSD(T) less its local MP2 in triple zeta, with its normal cut-offs, but for a tight one on pairs and looser ones on triples. The bases are jun-cc-pV(n+d)Z for H, B to F and Al to Cl, cc-pwCVnZ for the d block, and aug-cc-pwCVnZ less its highest diffuse shell for the heavier p block, with core potentials from Cu on. The d block's outer cores and the heavier p block's d shells are correlated, and other cores are frozen. On 14 small reactions of ours, the local approximation was 0.014 eV (0.6% of their mean size) from canonical CCSD(T) on average, and at most 0.04 eV (3%), and bound every complex a little too weakly.", "water": "With outer waters, a water molecule's chemical potential is the step from (H₂O)₁₂ to (H₂O)₁₃, by the means of about 16 searches of each. Without them, it's that of one molecule in the continuum, at 55.34 mol/L.", "properties": "Charges, spins and Wiberg's bond orders are of ωB97M-V's orbitals in SMD, in intrinsic atomic orbitals that are built on the free atoms' Hartree–Fock orbitals. The frontier levels are that calculation's too, where the lowest empty one is often a diffuse state, and the dipole is about the centre of mass.", "tests": "Of 464 species that were searched again with twice the starts, 13 came out over 14 kJ/mol lower with outer waters, which is 2.5 powers of ten in a constant, and 13 as much higher. The largest fall was 25 kJ/mol. Of 925 searches of outer waters on ions that had several, 1 ended over 25 kJ/mol above their middle one, or the lower of two. Such a stray is left out, but wouldn't be noticed in a complex with a ligand, which nearly always has only one. In 189 reactions with no outer waters, ωB97M-V/def2-QZVPPD was 2.9 kJ/mol from the main method on average (4.2% of their free energies' mean size). In 189 reactions with no outer waters, ωB97M-V by Psi4 was 0.9 kJ/mol from the main method on average (1.3% of their free energies' mean size).", "runs": "The runs below include those on rival forms, whose warnings needn't apply to the forms that are used."}, "results": [{"model": "with 12 outer waters", "equation": "[B(OH)₄]⁻ + C₄H₆O₆ ⇌ [B(C₄H₄O₆)(OH)₂]⁻ + 2 H₂O", "known_error": "We found too few measured constants of this sort to check it. As a rough guide, this is the check of our binding constants. Against 553 binding constants that were measured, or follow from measured constants, ωB97M-V's values with 12 outer waters were 2.5 powers of ten off on average (50% of their mean size), with a mean error of +1.8.", "scatter": "Independent searches of one solute's outer waters scatter by about 6 kJ/mol, which here is a standard deviation of about 1.3 in the value.", "log₁₀ K of exchange": {"ωB97M-V": 7.7, "PBE0-D3(BJ)": 8.0, "r²SCAN-D4": 6.3, "CCSD(T)": 8.3}, "agreement": "The 4 methods agree in sign, and span 2.0, or 26% of ωB97M-V's value. They share the structures and the model of the water, whose errors aren't in that spread."}, {"model": "with no outer waters", "equation": "[B(OH)₄]⁻ + C₄H₆O₆ ⇌ [B(C₄H₄O₆)(OH)₂]⁻ + 2 H₂O", "known_error": "We found too few measured constants of this sort to check it. As a rough guide, this is the check of our binding constants. Against 553 binding constants that were measured, or follow from measured constants, ωB97M-V's values with no outer waters were 9.3 powers of ten off on average (185% of their mean size), with a mean error of +9.3.", "log₁₀ K of exchange": {"ωB97M-V": 10.8, "PBE0-D3(BJ)": 11.3, "r²SCAN-D4": 11.0, "LC-ωPBE-D3(BJ)": 11.4, "CCSD(T)": 11.4}, "agreement": "The 5 methods agree in sign, and span 0.6, or 6% of ωB97M-V's value. They share the structures and the model of the water, whose errors aren't in that spread.", "in_another_continuum": {"ωB97M-V in C-PCM": 14.3}}], "free_energy's_parts_kJ_per_mol": {"ωB97M-V energy in a vacuum": -139.4, "ωB97M-V SMD solvation": 89.5, "B3LYP-D4 nuclear motion, with spin and symmetry": -11.4, "total with no outer waters": -61.4, "ωB97M-V change to the model with outer waters": 17.4, "total with 12 outer waters": -43.9}, "species": [{"species": "[B(OH)₄]⁻", "spin": "singlet", "coordination_number": 4, "shape": "tetrahedral", "bonds_to_the_centre": [{"donor": "OH", "B3LYP-D4_lengths_Å": [1.48, 1.48, 1.48, 1.48], "ωB97M-V_bond_orders": [0.77, 0.77, 0.77, 0.77]}], "ωB97M-V_charges_e": {"B": 0.91, "OH, on average": -0.48}, "most_positive_proton": {"on": "O", "ωB97M-V_charge_e": 0.384, "B3LYP-D4_bond_length_Å": 0.967}, "ωB97M-V_levels_eV": {"highest filled": -10.084, "lowest empty": 0.796}, "ωB97M-V_dipole_D": 0.01, "ωB97M-V_SMD_solvation_energy_kJ_per_mol": -315.7, "CCSD_T1_diagnostic": 0.0123, "B3LYP-D4_zero_point_energy_kJ_per_mol": 156.0, "B3LYP-D4_symmetric_stretch_of_the_bonds_to_the_centre_cm⁻¹": 734, "symmetry_number": 12, "searched": {"relaxations by the learned potential": 264, "constitutions ranked by DFT": 6, "forms that DFT began to relax": 6}, "other_forms": [{"form": "[BO(OH)₂]⁻", "spin": "singlet", "shape": "trigonal planar", "donors": {"O": 1, "OH": 2}, "free_energy_above_it_with_no_outer_waters_kJ_per_mol": {"ωB97M-V": 9.2, "PBE0-D3(BJ)": 8.3, "r²SCAN-D4": 9.7, "LC-ωPBE-D3(BJ)": 10.6}}], "its_clusters_with_outer_waters": [{"hydrogen_bonds_given_to_the_outer_waters": 3, "hydrogen_bonds_taken_from_them": 6, "ωB97M-V_charge_on_them_e": -0.33, "B3LYP-D4_bonds_to_the_centre_Å": {"OH": [1.469, 1.471, 1.481, 1.496]}, "ωB97M-V_chemical_potential_less_that_with_no_outer_waters_kJ_per_mol": -11.4}, {"hydrogen_bonds_given_to_the_outer_waters": 3, "hydrogen_bonds_taken_from_them": 7, "ωB97M-V_charge_on_them_e": -0.38, "B3LYP-D4_bonds_to_the_centre_Å": {"OH": [1.473, 1.48, 1.481, 1.485]}, "ωB97M-V_chemical_potential_less_that_with_no_outer_waters_kJ_per_mol": -9.9}, {"hydrogen_bonds_given_to_the_outer_waters": 4, "hydrogen_bonds_taken_from_them": 7, "ωB97M-V_charge_on_them_e": -0.36, "B3LYP-D4_bonds_to_the_centre_Å": {"OH": [1.469, 1.482, 1.483, 1.484]}, "ωB97M-V_chemical_potential_less_that_with_no_outer_waters_kJ_per_mol": -12.1}]}, {"species": "C₄H₆O₆", "spin": "singlet", "the_ligands'_movable_protons_are_on": {"carboxyl O": 2, "alcohol O": 2}, "most_positive_proton": {"on": "O", "ωB97M-V_charge_e": 0.438, "B3LYP-D4_bond_length_Å": 0.977}, "ωB97M-V_most_negative_donor's_charge_e": -0.63, "ωB97M-V_levels_eV": {"highest filled": -10.452, "lowest empty": 0.773}, "ωB97M-V_dipole_D": 5.71, "ωB97M-V_SMD_solvation_energy_kJ_per_mol": -78.4, "CCSD_T1_diagnostic": 0.0147, "B3LYP-D4_zero_point_energy_kJ_per_mol": 299.2, "symmetry_number": 1, "searched": {"relaxations by the learned potential": 220, "constitutions ranked by DFT": 1, "forms that DFT began to relax": 5}, "its_clusters_with_outer_waters": [{"hydrogen_bonds_given_to_the_outer_waters": 3, "hydrogen_bonds_taken_from_them": 6, "ωB97M-V_charge_on_them_e": 0.05, "ωB97M-V_chemical_potential_less_that_with_no_outer_waters_kJ_per_mol": 4.9}, {"hydrogen_bonds_given_to_the_outer_waters": 4, "hydrogen_bonds_taken_from_them": 5, "ωB97M-V_charge_on_them_e": 0.13, "ωB97M-V_chemical_potential_less_that_with_no_outer_waters_kJ_per_mol": 5.6}, {"hydrogen_bonds_given_to_the_outer_waters": 3, "hydrogen_bonds_taken_from_them": 4, "ωB97M-V_charge_on_them_e": 0.14, "ωB97M-V_chemical_potential_less_that_with_no_outer_waters_kJ_per_mol": -3.9}]}, {"species": "[B(C₄H₄O₆)(OH)₂]⁻", "spin": "singlet", "coordination_number": 4, "shape": "tetrahedral", "bonds_to_the_centre": [{"donor": "alcohol O of C₄H₄O₆", "B3LYP-D4_lengths_Å": [1.502], "ωB97M-V_bond_orders": [0.69]}, {"donor": "carboxyl O of C₄H₄O₆", "B3LYP-D4_lengths_Å": [1.545], "ωB97M-V_bond_orders": [0.62]}, {"donor": "OH", "B3LYP-D4_lengths_Å": [1.422, 1.453], "ωB97M-V_bond_orders": [0.89, 0.8]}], "ωB97M-V_charges_e": {"B": 0.9, "C₄H₄O₆": -1.13, "OH, on average": -0.38}, "the_ligands'_movable_protons_are_on": {"alcohol O": 1, "carboxyl O": 1}, "most_positive_proton": {"on": "O", "ωB97M-V_charge_e": 0.403, "B3LYP-D4_bond_length_Å": 0.968}, "ωB97M-V_levels_eV": {"highest filled": -9.858, "lowest empty": 0.779}, "ωB97M-V_dipole_D": 5.23, "ωB97M-V_SMD_solvation_energy_kJ_per_mol": -243.1, "CCSD_T1_diagnostic": 0.0147, "B3LYP-D4_zero_point_energy_kJ_per_mol": 332.9, "symmetry_number": 1, "searched": {"relaxations by the learned potential": 264, "constitutions ranked by DFT": 32, "forms that DFT began to relax": 9}, "other_forms": [{"form": "[B(C₄H₃O₆)(OH)]⁻", "spin": "singlet", "shape": "trigonal planar", "donors": {"alcohol O of C₄H₃O₆": 2, "OH": 1}, "the_ligands'_movable_protons_are_on": {"carboxyl O": 1}, "free_energy_above_it_with_no_outer_waters_kJ_per_mol": {"ωB97M-V": 0.0, "PBE0-D3(BJ)": -4.0, "r²SCAN-D4": -2.3, "LC-ωPBE-D3(BJ)": -1.1}}, {"form": "[B(C₄H₃O₆)(OH)(H₂O)]⁻", "spin": "singlet", "shape": "tetrahedral", "donors": {"carboxyl O of C₄H₃O₆": 1, "alcohol O of C₄H₃O₆": 1, "H₂O": 1, "OH": 1}, "the_ligands'_movable_protons_are_on": {"alcohol O": 1}, "free_energy_above_it_with_no_outer_waters_kJ_per_mol": {"ωB97M-V": 9.7, "PBE0-D3(BJ)": 5.8, "r²SCAN-D4": 5.4, "LC-ωPBE-D3(BJ)": 7.9}}], "B3LYP-D4_harmonic_wavenumbers_cm⁻¹": "62 92 106 138 166 220 236 293 302 328 358 366 393 429 504 542 593 601 646 696 731 774 782 809 866 882 890 909 937 991 1012 1073 1114 1131 1159 1246 1288 1300 1323 1344 1350 1439 1466 1747 1767 3064 3086 3124 3347 3816 3820", "B3LYP-D4_atoms_Å": "B 0.000 0.000 0.000; O -1.094 0.044 -1.090; C -2.207 -0.494 -0.663; O -3.214 -0.654 -1.336; C -2.049 -0.899 0.805; O -0.840 -0.284 1.212; C -1.984 -2.433 0.952; O -1.069 -3.034 0.051; C -1.597 -2.851 2.385; O -0.617 -2.161 2.954; O -2.107 -3.803 2.948; H -2.899 -0.521 1.395; H -2.978 -2.854 0.749; O 0.855 -1.119 -0.357; O 0.728 1.216 0.116; H 1.655 -1.137 0.187; H 0.179 1.928 0.473; H -0.249 -2.484 -0.027; H -0.419 -1.353 2.387", "forms_compared_with_outer_waters": {"about": "Each is from its own search, and as DFT left it. Their free energies are by ωB97M-V and the learned potential's vibrations, and are unsure by about 10 kJ/mol. ", "forms": [{"form": "[B(C₄H₄O₆)(OH)₂]⁻", "spin": "singlet", "shape": "tetrahedral", "donors": {"carboxyl O of C₄H₄O₆": 1, "alcohol O of C₄H₄O₆": 1, "OH": 2}, "the_ligands'_movable_protons_are_on": {"alcohol O": 1, "carboxyl O": 1}, "free_energy_kJ_per_mol": 0}, {"form": "[B(C₄H₃O₆)(OH)(H₂O)]⁻", "spin": "singlet", "shape": "tetrahedral", "donors": {"carboxyl O of C₄H₃O₆": 1, "alcohol O of C₄H₃O₆": 1, "H₂O": 1, "OH": 1}, "the_ligands'_movable_protons_are_on": {"alcohol O": 1}, "free_energy_kJ_per_mol": 3}]}, "its_clusters_with_outer_waters": [{"hydrogen_bonds_given_to_the_outer_waters": 3, "hydrogen_bonds_taken_from_them": 7, "ωB97M-V_charge_on_them_e": -0.2, "B3LYP-D4_bonds_to_the_centre_Å": {"alcohol O of C₄H₄O₆": [1.484], "carboxyl O of C₄H₄O₆": [1.547], "OH": [1.431, 1.453]}, "ωB97M-V_chemical_potential_less_that_with_no_outer_waters_kJ_per_mol": -9.6}], "the_first_cluster's_B3LYP-D4_atoms_Å": "B 0.000 0.000 0.000; O -1.239 -0.118 -0.919; C -2.055 -1.023 -0.462; O -3.073 -1.400 -1.035; C -1.546 -1.549 0.883; O -0.496 -0.678 1.224; C -1.047 -3.005 0.750; O -0.136 -3.165 -0.306; C -0.488 -3.431 2.113; O 0.781 -3.734 2.229; O -1.229 -3.478 3.089; H -2.355 -1.516 1.627; H -1.917 -3.655 0.562; O 1.037 -0.758 -0.678; O 0.375 1.362 0.228; H 1.906 -0.746 -0.218; H -0.199 1.796 0.901; H 0.420 -2.350 -0.430; H 1.355 -3.698 1.402; O -0.743 0.928 -4.141; H -0.581 1.582 -3.422; H -1.605 0.503 -3.927; O -0.103 2.751 -2.115; H 0.711 3.219 -2.355; H 0.114 2.277 -1.275; O 0.403 0.365 3.589; H 0.006 -0.150 2.850; H 1.274 0.620 3.210; O 1.749 -3.283 -4.104; H 1.030 -3.562 -4.691; H 1.550 -2.333 -3.884; O 1.358 -0.710 -3.391; H 0.593 -0.182 -3.725; H 1.247 -0.705 -2.409; O 2.602 1.114 1.967; H 1.897 1.317 1.315; H 2.997 0.291 1.612; O 1.600 -4.747 -1.774; H 1.678 -4.228 -2.613; H 0.791 -4.397 -1.349; O 2.750 -3.794 0.472; H 3.378 -4.436 0.837; H 2.478 -4.150 -0.417; O -1.020 2.443 2.374; H -0.700 3.320 2.634; H -0.540 1.810 2.960; O -0.187 -4.093 5.613; H -0.508 -3.884 4.707; H 0.776 -4.137 5.523; O 3.492 -1.163 0.557; H 3.316 -2.136 0.533; H 4.251 -1.020 -0.028; O -3.167 -0.378 -3.642; H -3.184 -0.718 -2.717; H -3.930 0.216 -3.704"}], "run_times": ["a search by a learned potential (OrbMol-v2, with a cheap continuum), with single points by B3LYP-D4 in C-PCM water in PySCF, 2 runs (3 to 9 atoms): 18 to 63 s each on 8 vCPUs (AMD EPYC).", "relaxation of the likeliest forms by B3LYP-D4 in C-PCM water, in PySCF, 2 runs (3 to 9 atoms): 17 to 141 s each on 4 vCPUs (AMD EPYC).", "a search by a learned potential (OrbMol-v2, with a cheap continuum), with single points and forces by B3LYP-D4 in C-PCM water in PySCF (9 atoms): 67 s on 8 vCPUs (AMD EPYC).", "vibrations by B3LYP-D4 in C-PCM water, in PySCF, 3 runs (3 to 9 atoms): 5 to 73 s each on 4 vCPUs (AMD EPYC).", "def2-TZVPD single points in PySCF, in four functionals in SMD water, and in ωB97M-V also in C-PCM and a vacuum, 13 runs (3 to 19 atoms): 11 to 630 s each on 4 vCPUs (AMD EPYC).", "a search of outer waters by a learned potential (OrbMol-v2, with a cheap continuum), 8 runs (45 to 55 atoms): 627 to 1,247 s each on 32 vCPUs (AMD EPYC, Intel Xeon).", "relaxation with outer waters by B3LYP-D4 in C-PCM water, in PySCF, 8 runs (45 to 55 atoms): 331 to 1,168 s each on 16 vCPUs (AMD EPYC, Intel Xeon).", "vibrations with outer waters by B3LYP-D4 in C-PCM water, in PySCF, 11 runs (45 to 55 atoms): 1,302 to 2,592 s each on 32 vCPUs (AMD EPYC, Intel Xeon).", "def2-TZVPD single points in PySCF, in three functionals in SMD water, 6 runs (45 to 52 atoms): 496 to 1,033 s each on 16 vCPUs (AMD EPYC, Intel Xeon).", "a search by a learned potential (OrbMol-v2, with a cheap continuum), with single points by B3LYP-D4 in C-PCM water in PySCF (16 atoms): 230 s on 16 vCPUs (AMD EPYC).", "relaxation of the likeliest forms by B3LYP-D4 in C-PCM water, in PySCF, 2 runs (16 to 19 atoms): 200 to 484 s each on 8 vCPUs (AMD EPYC).", "vibrations by B3LYP-D4 in C-PCM water, in PySCF, 4 runs (16 to 19 atoms): 182 to 373 s each on 16 vCPUs (AMD EPYC, Intel Xeon).", "a search by a learned potential (OrbMol-v2, with a cheap continuum), with single points and forces by B3LYP-D4 in C-PCM water in PySCF (22 atoms): 718 s on 16 vCPUs (AMD EPYC).", "def2-TZVPD single points in PySCF, in three functionals in SMD water, 2 runs (55 atoms): 834 to 916 s each on 32 vCPUs (AMD EPYC, Intel Xeon)."]}